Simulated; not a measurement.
{"formula": "ScZrFeRh", "space_group": "P4mm", "property": "Bader charges", "method": {"name": "r²SCAN, with Bader's analysis of the density", "program": "our DFT code", "known_error": "In our tests on over 100 crystals, our DFT code's and VASP's mean charges of an element differed by 0.01 e in the median, and by about 0.3 e at most, in perchlorates, where our DFT code's match a calculation with all the electrons."}, "notes": ["A Bader charge is not an oxidation state: in a salt it's usually smaller, and in an alloy it also counts how the atoms share the space.", "Our own script averages the atoms' charges, and gives any maximum of the density on a bond between two like atoms of a non-metal or metalloid to those atoms.", "Electrons between the atoms, as in an electride, count as an atom's unless the density has a maximum there.", "The remaining notes are on the crystal's structure and ground state.", "r²SCAN puts the magnetic metals Cr, Fe and Co too low in energy beside many of their compounds, so one that has been made can seem unstable, most of all where that element is among its competing phases.", "r²SCAN can give a metal moments that are too large, or that the real one lacks, and can choose the wrong order."], "caution": "The crystal's structure or ground state is in some doubt; see the notes after the results.", "structure": {"cell": {"a": 3.188, "c": 6.469}, "sites": [["Sc", "1a", 0, 0, 0], ["Zr", "1a", 0, 0, 0.4803], ["Fe", "1b", 0.5, 0.5, 0.2518], ["Rh", "1b", 0.5, 0.5, 0.743]], "relaxed_in": "r²SCAN", "starting_structure": "a calculated one from the Alexandria database"}, "values": {"mean_charges_e": {"Sc": 1.5, "Zr": 1.4, "Fe": -1.32, "Rh": -1.57}, "mean_basin_volumes_Å3": {"Sc": 10.6, "Zr": 13.6, "Fe": 19.0, "Rh": 22.6}}, "ground_state": {"method": "r²SCAN", "program": "our DFT code", "energy_above_hull_meV_per_atom": 120, "magnetic_order": "antiferromagnetic", "kind_of_order_is_decided_in_this_method": false}, "notes_on_the_results": {"notes": ["The remaining notes are on the crystal's structure and ground state.", "The magnetic order is undecided, since the lowest states are too close to rank with confidence.", "In its magnetic order, a distortion strains the crystal by up to 0.3%, which is averaged out in the structure that is given."]}, "run_times": {"this_property": ["Our DFT code, r²SCAN single point with Bader charges (8 atoms, 1,728 k-points, spin-polarised): 87 s on 16 vCPUs (AMD EPYC)."]}}